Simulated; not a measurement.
{"fragment": "Al(CH2CHCH2)(CH3)", "formula": "AlC4H8", "face": "RhAl(110)", "about": "Part of a network of reactions for the thermal atomic layer deposition of RhAl on itself. The slab was cut from the crystal at rev-vdW-DF2's lattice (a = 2.990 Å), and is 6.4 Å thick, with its lowest 50% of atoms held and Al and Rh outermost. In rev-vdW-DF2 it had the lowest surface energy of 8 endings of 5 low-index faces that aren't polar, each in its smallest cell, at chemical potentials midway between those of the film's equilibria with its two neighbouring solids. In rev-vdW-DF2's tests of this slab with Cl, CO and an adatom, a finer k-mesh than the energies' moved an energy of adsorption by up to 0.04 eV (2.3%), a wider cell (where the site was the same) by 0.009 eV (0.5%), and more held layers by 0.06 eV (3.7%), where the percentages are of those energies' mean size.", "method": "Plane-wave PAW DFT. rev-vdW-DF2 made the structures and vibrations, from starts that learned potentials proposed, and r²SCAN+rVV10, optB88-vdW and RPBE are single points on those structures. optB88-vdW is close kin to rev-vdW-DF2, so their agreement shows little, and RPBE has no dispersion, so it binds large fragments too weakly. A star marks what is adsorbed. Each fragment is alone in its cell on a clean face, where a film that grows is crowded and rough. Energies are electronic, with no zero-point energy unless they say so. The slab is Al32Rh32, with its lowest 32 atoms held, in a cell of 1.01 nm² by 25 Å, with a dipole correction. Its k-mesh is 2×2 shifted for structures and 3×3 for energies, which are extrapolated from a Gaussian smearing of 0.2 eV. Each energy had a search for lower electronic states. rev-vdW-DF2's also tested for a magnet, and the other methods have spin only where it found one. Free molecules and solids were relaxed in rev-vdW-DF2 too, in cells and meshes of their own, and each method has one cutoff for them and the slab. Atoms count as bonded within 1.22 times the sum of their covalent radii plus 0.1 Å, and hollows of different stacking aren't told apart. Wavenumbers are with the slab held still, so by the reduced mass the stretch of a bond to one of its atoms is too low, by up to about half where that atom is much the lighter.", "search": "The learned potential PET-MAD relaxed 112 starts, which were made by docking it at random sites. It then tried 96 changes to the lowest. Another learned potential relaxed 144 more starts. DFT relaxed 5 of the proposed structures.", "known_errors": ["Against 9 binding energies of H, O and small molecules on Ru, Rh and Ir, derived from measurements, the mean absolute error was 0.33 eV (29% of the mean size) in rev-vdW-DF2, 0.49 (43%) in r²SCAN+rVV10, 0.33 (29%) in optB88-vdW and 0.29 (25%) in RPBE. In rev-vdW-DF2, all of them were too strong. RPBE's error is mostly that of NH₃ and two alkanes, which it binds too weakly or not at all. In rev-vdW-DF2, 7 differences between them of over 0.2 eV (0.61 on average) were 25% off, and 100% had the right sign. So rev-vdW-DF2 missed our pass mark (0.2 eV and 25%, with differences under 50% off and 85% right in sign). Trends between faces are barely tested. No measured case had a halogen, a precursor or a large ligand, or was on Mo or a compound.", "In all 26 whole reactions that were checked against tabulated enthalpies (of metal halides, carbonyls and RuO₄), all four methods put the way from the gaseous precursor to the film too far uphill, by a mean 1.6 to 1.9 eV a molecule (47% to 57% of the mean size). Their spread doesn't show this error, and how it's shared among the steps is unknown.", "A random 75 early fragments were searched again, about three times as hard and from another seed. In rev-vdW-DF2 that found a state over 0.1 eV lower (3% of a mean formation energy) in 6 of them, by at most 0.8 eV. The larger ones among them had had about 50 to 65 starts on PET-MAD, where later ones have 112."], "first_starts_that_became_something_else_on_PET-MAD": {"Al(CH3)* + CH2CHCH2*": 1}, "formation_energy_eV": {"reaction": "Al(solid) + 4 CH4(g) → Al(CH2CHCH2)(CH3)* + 4 H2(g)", "rev-vdW-DF2": 1.71, "r²SCAN+rVV10": 1.88, "optB88-vdW": 1.65, "RPBE": 3.18, "range": "1.53 eV, 73% of their mean size (0.23 eV without RPBE)", "signs": "agree"}, "in_rev-vdW-DF2": {"bonded": "Al to 2 Al and 2 Rh; C to 1 Al; C to 1 Rh (×2)", "bonds_to_the_slab_Å": {"Al1–Rh(s)": [2.53, 2.56], "Al1–Al(s)": [2.61, 3.12], "C2–Al(s)": [2.36], "C5–Rh(s)": [2.29], "C7–Rh(s)": [2.22]}, "own_bonds_Å": {"Al1–C2": 2.21, "C2–C5": 1.5, "C5–C7": 1.41, "Al1–C10": 1.97}, "bader_charge_e": 0.37, "bader_charges_e": {"Al1": 1.96, "C2": -0.72, "C5": -0.11, "C7": -0.12, "C10": -0.71}, "work_function_eV": {"clean": 5.05, "with_it": 4.5}, "d_band_centre_of_the_bonded_atoms_when_clean_eV": -1.61, "largest_move_of_a_slab_atom_Å": 0.16, "wavenumbers_cm-1": "53 88 105 118 121 159 171 191 255 271 334 405 484 540 609 634 667 753 891 927 941 998 1038 1157 1170 1198 1328 1375 1392 1401 1443 2870 2918 2935 2972 2992 3000 3005 3079", "poses_and_their_eV_above_it_on_the_structures_mesh": [["Al to 2 Al and 2 Rh; C to 1 Rh", 0.0], ["Al to 2 Al and 2 Rh; C to 1 Al; C to 1 Rh (×2)", 0.0]], "structure_Å": "Al1 0.00 0.00 1.89; C2 1.66 -1.38 2.37; H3 1.23 -1.24 3.38; H4 2.68 -0.95 2.40; C5 1.69 -2.85 2.08; H6 0.74 -3.37 2.30; C7 2.85 -3.65 2.13; H8 3.79 -3.18 2.43; H9 2.75 -4.70 2.44; C10 -0.70 0.59 3.63; H11 0.09 1.09 4.22; H12 -1.53 1.30 3.51; H13 -1.07 -0.26 4.23; Al(s) -1.99 1.46 -0.02; Al(s) 1.55 -1.00 0.04; Rh(s) -1.10 -0.97 -0.17; Rh(s) 0.61 1.44 -0.14; Rh(s) 2.37 -3.43 -0.03"}, "run_times": ["a search for a fragment's poses with the learned potential PET-MAD (77 atoms): 590 s on 16 vCPUs (AMD EPYC).", "relaxations with a learned potential, and not DFT (77 atoms): 28 s on one shared H100.", "rev-vdW-DF2 relaxation of a slab, 6 runs (64 to 77 atoms): 21 to 215 s each on 16 vCPUs (AMD EPYC, Intel Xeon).", "rev-vdW-DF2 single point on a slab, with a search for lower electronic states, 4 runs (64 to 77 atoms): 12 to 412 s each on 16 vCPUs (AMD EPYC, Intel Xeon).", "r²SCAN+rVV10 single point on a slab, with a search for lower electronic states, 2 runs (64 to 77 atoms): 72 to 187 s each on 16 vCPUs (AMD EPYC).", "optB88-vdW single point on a slab, with a search for lower electronic states, 2 runs (64 to 77 atoms): 21 to 43 s each on 16 vCPUs (AMD EPYC).", "RPBE single point on a slab, with a search for lower electronic states, 2 runs (64 to 77 atoms): 18 to 26 s each on 16 vCPUs (AMD EPYC).", "rev-vdW-DF2 force constants of an adsorbate by finite differences in the DFT code, 3 runs (77 atoms): 211 to 586 s each on 16 vCPUs (AMD EPYC, Intel Xeon)."]}